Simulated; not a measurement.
{"formula": "Ba4In3Ge", "space_group": "Pmm2", "property": "Bader charges", "method": {"name": "r²SCAN, with Bader's analysis of the density", "program": "our DFT code", "known_error": "In our tests on over 100 crystals, our DFT code's and VASP's mean charges of an element differed by 0.01 e in the median, and by about 0.3 e at most, in perchlorates, where our DFT code's match a calculation with all the electrons."}, "notes": ["Sites are numbered by element in the order of the structure's list, and are given only where an element's atoms differ by 0.05 e or more.", "A Bader charge is not an oxidation state: in a salt it's usually smaller, and in an alloy it also counts how the atoms share the space.", "Our own script averages the atoms' charges, and gives any maximum of the density on a bond between two like atoms of a non-metal or metalloid to those atoms.", "Electrons between the atoms, as in an electride, count as an atom's unless the density has a maximum there."], "caution": "The crystal's structure or ground state is in some doubt; see the notes after the results.", "values": {"mean_charges_e": {"Ba": 1.17, "In": -1.06, "Ge": -1.51}, "charges_of_unlike_sites_e": {"In1": -1.16, "In2": -0.88, "In3": -1.14}, "mean_basin_volumes_Å3": {"Ba": 34.0, "In": 46.0, "Ge": 42.9}}, "structure": {"cell": {"a": 4.8, "b": 5.036, "c": 13.116}, "sites": [["Ba", "1a", 0, 0, 0], ["Ba", "1b", 0, 0.5, 0.4916], ["Ba", "1c", 0.5, 0, 0.262], ["Ba", "1d", 0.5, 0.5, 0.7894], ["In", "1a", 0, 0, 0.7062], ["In", "1b", 0, 0.5, 0.1956], ["In", "1c", 0.5, 0, 0.5698], ["Ge", "1d", 0.5, 0.5, 0.0664]], "relaxed_in": "r²SCAN", "starting_structure": "a calculated one from the Alexandria database"}, "ground_state": {"method": "r²SCAN", "program": "our DFT code", "energy_above_hull_meV_per_atom": 36, "magnetic_order": "antiferromagnetic"}, "notes_on_the_results": {"notes": ["The remaining notes are on the crystal's structure and ground state.", "Only some starts reach its moments, and DFT often gives such a metal moments that the real one lacks, so this one's may not be real.", "In its magnetic order, a distortion shifts atoms by up to 0.01 Å, which is averaged out in the structure that is given."]}, "run_times": {"this_property": ["Our DFT code, r²SCAN single point with Bader charges (16 atoms, 144 k-points, spin-polarised): 2.6 min on 16 vCPUs (AMD EPYC)."]}}